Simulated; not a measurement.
{"material": "amorphous SiO₂/largely crystalline HfO₂ with an oxide layer of 75% Na and 25% Ga", "family": "dipole layers between amorphous silica and largely crystalline hafnia", "design": {"dopant": "Ga", "codopant": "Na", "share": 75}, "added_cations_1e14_per_cm2": {"Ga": 1.81, "Na": 5.44}, "method": "Learned potentials made this structure. NEP89 quenched the two films, and PET-MAD relaxed them, and then, with every mass set to 25 u, melted the middle of the stack at 5000 K, held it at 3200 K for 4.5 ps, cooled it to 1400 K in 9 ps and then to 100 K, and relaxed it. r²SCAN at 500 eV (PAW, Γ point, dipole correction) then relaxed it for up to 12 steps, towards 0.12 eV/Å. Atoms tagged 0 stayed where the potentials put them, and those tagged 2 moved as one body. The undoped stacks' and crystalline oxides' values were calculated beforehand in the DFT code, with the same PAW files. A threshold shift is the vacuum step of a blank, which is the same stack with a layer of HfO₂, less this stack's.", "check_against_measurements": "This method missed its check: for six elements, differences between mean shifts were 0.32 V off, where 0.25 was allowed and predicting no change gives 0.44. That supports a large change's direction, and not its size. The other quantities are unchecked. No measured shift was compared for Ga. No measured shift was compared for Na.", "limits": "There is no silicon channel, gate metal or fixed charge, and the layer was put at the interface by hand. The potentials have no explicit long-range electrostatics. PET-MAD's energies favour large dipoles more than r²SCAN's do, so it probably exaggerates differences between layers. The slab's free faces can set its gap. The melt's height is fixed by an assumed volume for each oxide, which the added thickness mostly repeats.", "note": "This is one small glass. Its step scatters from glass to glass by 0.6 to 1.2 V, depending on the layer, so only the mean of many is a prediction. A state's shares are as the DFT code divides it among the atoms, and another division would give other shares.", "zero_of_the_shifts": "The blank only adds HfO₂ to HfO₂, which should shift nothing, yet its vacuum step lies 0.26 ± 0.05 V from that of the stack with no layer, for an unknown cause. So the zero of these shifts is unsure by about that much, and those from the blank were mostly more negative than the measured ones.", "threshold_shift_of_all_cells_V": {"mean": -1.174, "standard_error": 0.081, "cells": 125, "mean_from_the_stack_with_no_layer": -0.91}, "r2SCAN": {"vacuum_step_hafnia_less_silica_eV": -0.781, "slab_gap_eV": 3.536, "highest_filled_state_shares": {"O": 0.91, "Si": 0.0, "Hf": 0.06, "Na": 0.03, "Ga": 0.0}, "lowest_empty_state_shares": {"O": 0.5, "Si": 0.04, "Hf": 0.06, "Na": 0.06, "Ga": 0.35}, "threshold_shift_V": -0.188, "largest_force_left_eV_per_angstrom": 1.123, "dopants": {"Ga": {"effective_coordination_number": 3.45, "oxygen_bond_angstrom": 1.817, "share_of_its_oxygens_on_Si": 0.57, "share_of_its_oxygens_on_Hf": 0.43}, "Na": {"effective_coordination_number": 4.0, "oxygen_bond_angstrom": 2.352, "share_of_its_oxygens_on_Si": 0.62, "share_of_its_oxygens_on_Hf": 0.48}}, "Si_O_Si_bridges": 45, "oxygens_on_one_Si": 7, "O_O_bonds": 0}, "structure_from_the_learned_potentials": {"cell_angstrom": [10.5, 10.5, 28.0], "elements": "O O O Si O O Si O O Si Si Si O O Si Si O Si O Si O Si Si Si O O Si O Si O O O Si Si O O Si O O Si O O Si O O O O O O O O O O Si O Si Si O O Si O O O O O O O O Si O O O O Hf Hf O O O O O O O O Hf Hf O O Hf O O O Hf O O O O Hf Hf O O O O Hf O Hf O O O Hf O Hf Hf O O O O O Hf Hf Hf O O O Hf Hf O O Hf O Hf O O O Hf O Hf O O O O Hf O Hf O O Na O O O Na Ga Na O Na Ga Na Na O", "tags": "01101111001111000100001000001101110101111011110100001100111001111000101021211221222121121211111111222211122221221211122112212211122222112112221111111111111111", "positions_angstrom": [[9.99, 1.163, 5.332], [5.559, 9.325, 10.48], [3.315, 6.108, 12.972], [6.334, 0.602, 7.122], [10.422, 8.214, 9.27], [8.047, 5.918, 12.205], [8.089, 4.308, 11.956], [0.782, 9.162, 11.734], [8.33, 4.993, 7.825], [7.31, 4.896, 9.089], [0.771, 1.712, 9.047], [4.269, 8.681, 9.757], [9.018, 9.814, 10.595], [0.062, 2.586, 10.198], [10.016, 8.405, 7.713], [2.273, 7.023, 6.942], [2.165, 5.665, 6.044], [7.066, 6.871, 11.324], [5.89, 4.426, 8.408], [10.462, 2.546, 6.121], [2.137, 4.033, 8.114], [7.879, 7.685, 5.899], [2.209, 1.997, 12.851], [8.198, 4.75, 6.208], [9.816, 9.944, 7.212], [5.176, 10.099, 6.57], [4.969, 8.501, 6.792], [7.59, 0.715, 6.104], [7.294, 3.631, 14.714], [7.246, 6.417, 9.758], [8.616, 7.689, 7.336], [6.438, 2.402, 15.385], [0.482, 3.8, 11.153], [8.114, 9.823, 11.911], [2.608, 6.528, 8.467], [7.596, 3.948, 10.402], [9.007, 10.452, 5.887], [1.648, 3.364, 12.173], [3.181, 1.278, 11.712], [6.259, 0.204, 10.006], [1.079, 1.049, 13.421], [3.49, 7.952, 6.348], [3.936, 6.272, 11.553], [7.403, 8.331, 11.945], [0.613, 0.175, 9.446], [5.023, 1.32, 9.926], [8.546, 9.016, 5.135], [9.686, 4.078, 12.073], [6.987, 0.029, 8.487], [0.841, 7.789, 6.992], [8.214, 6.169, 5.365], [1.482, 3.083, 5.761], [3.602, 5.056, 10.41], [3.412, 0.953, 10.117], [6.249, 7.796, 6.054], [5.566, 3.624, 7.01], [2.361, 5.158, 9.315], [5.579, 6.378, 11.749], [2.421, 1.853, 9.216], [2.477, 4.132, 6.529], [10.492, 2.224, 7.704], [7.081, 0.525, 11.386], [3.566, 7.623, 10.714], [3.23, 9.924, 9.615], [3.184, 2.565, 14.054], [5.664, 2.043, 7.322], [4.088, 3.887, 6.381], [4.992, 8.235, 8.381], [0.056, 9.44, 10.331], [6.736, 4.058, 5.961], [1.013, 5.045, 10.244], [9.41, 3.754, 5.778], [3.534, 0.319, 20.851], [8.933, 0.287, 18.699], [2.122, 5.576, 21.336], [0.22, 3.818, 17.336], [2.392, 9.122, 19.26], [8.743, 2.078, 22.815], [8.744, 9.073, 22.817], [2.532, 5.494, 18.993], [1.007, 0.327, 21.05], [6.258, 3.828, 21.051], [0.685, 9.077, 22.862], [6.62, 5.517, 17.278], [10.038, 0.326, 22.443], [7.826, 3.754, 17.332], [2.281, 7.523, 17.144], [2.123, 9.076, 21.336], [5.28, 3.949, 17.581], [8.744, 5.578, 22.818], [10.259, 0.507, 16.92], [9.143, 3.841, 18.786], [7.606, 2.015, 19.208], [7.609, 0.335, 17.154], [7.609, 5.598, 19.161], [7.026, 3.607, 12.96], [3.565, 7.459, 18.718], [6.354, 2.12, 17.541], [8.786, 7.321, 20.858], [3.493, 9.074, 22.809], [8.786, 0.322, 20.86], [0.684, 2.077, 22.864], [0.892, 9.144, 16.952], [4.972, 6.531, 17.719], [1.036, 5.756, 17.432], [6.259, 0.329, 21.05], [3.533, 3.823, 20.853], [1.005, 3.826, 21.048], [4.786, 7.326, 22.438], [10.158, 5.668, 18.972], [7.374, 9.077, 21.343], [2.121, 2.077, 21.335], [7.665, 9.1, 19.209], [5.932, 2.076, 22.864], [8.857, 3.42, 14.758], [6.725, 5.104, 15.24], [10.136, 1.996, 19.04], [4.786, 0.325, 22.436], [10.038, 3.826, 22.442], [1.036, 1.938, 17.594], [2.321, 2.055, 19.199], [1.008, 7.326, 21.05], [6.259, 7.328, 21.052], [3.705, 3.611, 18.727], [4.786, 3.826, 22.437], [5.933, 5.576, 22.865], [5.084, 0.527, 17.131], [6.309, 9.192, 17.179], [4.856, 2.003, 19.08], [7.373, 2.077, 21.342], [3.491, 2.074, 22.806], [3.493, 5.578, 22.807], [0.686, 5.575, 22.862], [10.038, 7.325, 22.442], [2.273, 0.23, 17.212], [8.929, 7.394, 18.669], [3.535, 7.322, 20.851], [4.865, 9.032, 18.647], [10.141, 9.097, 18.622], [8.783, 3.825, 20.86], [7.373, 5.577, 21.344], [5.933, 9.078, 22.864], [3.724, 0.251, 18.676], [10.256, 7.203, 16.948], [2.754, 3.128, 16.928], [4.912, 0.6, 14.912], [0.817, 9.043, 14.937], [7.531, 7.407, 17.178], [1.663, 5.26, 15.445], [10.044, 5.191, 14.435], [2.64, 3.803, 15.241], [2.446, 7.296, 14.619], [8.928, 10.142, 13.258], [8.767, 1.148, 15.169], [0.319, 9.87, 13.389], [5.204, 3.218, 11.462], [5.931, 7.048, 14.207], [5.694, 8.899, 15.422]]}, "structure_after_r2SCAN": {"cell_angstrom": [10.5, 10.5, 28.0], "elements": "O O O Si O O Si O O Si Si Si O O Si Si O Si O Si O Si Si Si O O Si O Si O O O Si Si O O Si O O Si O O Si O O O O O O O O O O Si O Si Si O O Si O O O O O O O O Si O O O O Hf Hf O O O O O O O O Hf Hf O O Hf O O O Hf O O O O Hf Hf O O O O Hf O Hf O O O Hf O Hf Hf O O O O O Hf Hf Hf O O O Hf Hf O O Hf O Hf O O O Hf O Hf O O O O Hf O Hf O O Na O O O Na Ga Na O Na Ga Na Na O", "tags": "01101111001111000100001000001101110101111011110100001100111001111000101021211221222121121211111111222211122221221211122112212211122222112112221111111111111111", "positions_angstrom": [[9.99, 1.163, 5.332], [5.499, 9.332, 10.511], [3.35, 5.94, 12.834], [6.334, 0.602, 7.122], [10.353, 8.221, 9.28], [8.003, 5.889, 12.183], [8.036, 4.219, 12.035], [0.802, 9.149, 11.638], [8.33, 4.993, 7.825], [7.31, 4.896, 9.089], [0.841, 1.667, 8.959], [4.258, 8.645, 9.752], [9.114, 10.075, 10.517], [0.224, 2.497, 10.174], [10.016, 8.405, 7.713], [2.273, 7.023, 6.942], [2.165, 5.665, 6.044], [7.114, 6.88, 11.279], [5.89, 4.426, 8.408], [10.462, 2.546, 6.121], [2.137, 4.033, 8.114], [7.879, 7.685, 5.899], [2.173, 1.972, 12.649], [8.198, 4.75, 6.208], [9.816, 9.944, 7.212], [5.176, 10.099, 6.57], [4.969, 8.501, 6.792], [7.59, 0.715, 6.104], [6.692, 3.622, 14.104], [7.199, 6.425, 9.709], [8.616, 7.689, 7.336], [6.172, 2.285, 14.857], [0.467, 3.817, 11.046], [8.154, 9.882, 11.775], [2.608, 6.528, 8.467], [7.738, 3.98, 10.349], [9.007, 10.452, 5.887], [1.662, 3.388, 12.056], [3.045, 1.201, 11.493], [6.219, 0.194, 9.984], [1.097, 1.044, 13.337], [3.49, 7.952, 6.348], [3.999, 6.212, 11.44], [7.599, 8.35, 11.723], [0.74, 0.116, 9.312], [4.983, 1.276, 9.839], [8.546, 9.016, 5.135], [9.687, 4.123, 11.877], [6.987, 0.029, 8.487], [0.841, 7.789, 6.992], [8.214, 6.169, 5.365], [1.482, 3.083, 5.761], [3.649, 5.014, 10.306], [3.395, 0.881, 9.924], [6.249, 7.796, 6.054], [5.566, 3.624, 7.01], [2.362, 5.16, 9.281], [5.581, 6.553, 11.696], [2.493, 1.798, 8.964], [2.477, 4.132, 6.529], [10.492, 2.224, 7.704], [7.052, 0.527, 11.336], [3.519, 7.576, 10.686], [3.199, 9.837, 9.511], [3.26, 2.562, 13.717], [5.664, 2.043, 7.322], [4.088, 3.887, 6.381], [4.992, 8.235, 8.381], [0.078, 9.493, 10.254], [6.736, 4.058, 5.961], [1.026, 5.076, 10.183], [9.41, 3.754, 5.778], [3.306, 0.179, 20.273], [8.742, 0.165, 18.137], [1.893, 5.436, 20.758], [-0.097, 3.664, 16.702], [2.126, 8.992, 18.623], [8.514, 1.937, 22.237], [8.516, 8.933, 22.239], [2.302, 5.364, 18.481], [0.778, 0.186, 20.472], [6.029, 3.687, 20.473], [0.456, 8.937, 22.284], [6.361, 5.4, 16.778], [9.81, 0.185, 21.865], [7.632, 3.633, 16.66], [2.057, 7.333, 16.623], [1.894, 8.935, 20.758], [5.096, 3.83, 17.147], [8.515, 5.437, 22.24], [10.068, 0.377, 16.413], [8.892, 3.684, 18.197], [7.41, 1.933, 18.63], [7.409, 0.255, 16.604], [7.379, 5.432, 18.6], [6.411, 3.676, 12.456], [3.339, 7.314, 18.152], [6.116, 2.005, 17.023], [8.558, 7.18, 20.28], [3.264, 8.933, 22.231], [8.558, 0.181, 20.282], [0.456, 1.936, 22.286], [0.774, 9.02, 16.585], [4.696, 6.389, 17.105], [0.812, 5.573, 16.898], [6.03, 0.188, 20.472], [3.305, 3.683, 20.275], [0.777, 3.686, 20.47], [4.558, 7.186, 21.86], [9.925, 5.489, 18.426], [7.146, 8.937, 20.765], [1.892, 1.937, 20.757], [7.432, 8.968, 18.617], [5.704, 1.936, 22.286], [8.28, 3.666, 13.743], [6.159, 4.997, 14.786], [9.938, 1.881, 18.479], [4.557, 0.185, 21.858], [9.81, 3.685, 21.864], [0.828, 1.841, 17.005], [2.102, 1.94, 18.616], [0.779, 7.185, 20.472], [6.031, 7.187, 20.474], [3.455, 3.505, 18.18], [4.558, 3.685, 21.859], [5.704, 5.435, 22.287], [4.891, 0.415, 16.587], [6.126, 9.11, 16.636], [4.629, 1.868, 18.539], [7.144, 1.937, 20.764], [3.263, 1.934, 22.228], [3.265, 5.437, 22.229], [0.458, 5.434, 22.284], [9.81, 7.185, 21.864], [2.095, 0.157, 16.655], [8.715, 7.241, 18.106], [3.307, 7.181, 20.273], [4.625, 8.888, 18.05], [9.904, 8.945, 18.116], [8.555, 3.684, 20.282], [7.145, 5.436, 20.766], [5.704, 8.938, 22.286], [3.53, 0.147, 18.107], [10.025, 7.018, 16.42], [2.491, 3.202, 16.387], [4.789, 0.475, 14.342], [0.74, 8.866, 14.616], [7.297, 7.255, 16.622], [1.335, 5.201, 14.876], [9.492, 5.627, 14.186], [2.483, 3.893, 14.678], [2.134, 7.186, 14.162], [8.913, 10.204, 13.15], [8.513, 1.327, 14.736], [0.256, 9.896, 13.248], [4.551, 3.239, 11.472], [5.351, 6.91, 14.038], [5.503, 8.862, 14.881]]}, "run_times": ["melt and quench of 2 cells with the learned potential PET-MAD, 64 runs (158 atoms): 2,685 to 6,241 s each on 4 vCPUs (AMD EPYC, Intel Xeon).", "r²SCAN relaxation, 125 runs (158 atoms): 138 to 780 s each on 16 vCPUs (AMD EPYC, Intel Xeon).", "HSE06 single point, 4 runs (158 atoms): 514 to 1,085 s each on 16 vCPUs (AMD EPYC, Intel Xeon)."]}